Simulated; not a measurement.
{"film": "amorphous In–Ga–Zn oxide (In:Ga:Zn = 2:1:2)", "defect": "an oxygen vacancy", "method": "Plane-wave PAW DFT in VASP 6.6.1, with the potentials In_d, Ga_d_GW, Zn, O and H, at 450 eV, in a periodic amorphous cell of about 72 metal atoms, made self-consistent at the one k-point (¼, ¼, ¼). Each run begins with a rough one in PBEsol, which in a charged cell gives a BRMIX warning, as it starts from neutral atoms. Every run is a single point at a structure that r²SCAN relaxed in our DFT code, in a cell that a learned potential had quenched. A defect's structure is a minimum from a search about one site. It needn't be the lowest there, nor its charge the stable one. The cell has one defect for about 100 O, and a uniform background cancels any charge. Its O are matched to the perfect film's by the least movement, which also names any vacant site, and a distance from the defect is from the nearest of that site and its H. r²SCAN and LAK are meta-GGAs, and HSE06 is a screened hybrid. A shift is a core electron's binding energy, as XPS sees it, less its element's mean in the perfect cell. An initial-state shift has no hole, and is that of the depth of r²SCAN's 1s level, for the metals too. A shift with the hole comes from the cost in total energy of taking an electron from one atom's O 1s, In 3d, Ga 2p or Zn 2p shell and out of the cell, while the valence electrons relax, without spin, and the atoms and the other core electrons are held. That cost less the 1s level's depth is set against its mean over eight O, or two atoms of that metal, drawn at random from the perfect cell, and the difference is added to the initial-state shift. A defect's cell is aligned with the perfect one on the levels of the half of the atoms that lie furthest from the defect. The atoms described are any hydroxyl's O, the nearest metal to any H on metal and, where electrons are trapped, the nearby metal or pair of metals whose spheres gain most s electrons in r²SCAN. Beside an H, those must also match the metals that hold the electrons in our DFT code. If that leaves no O or no metal, the most changed one is added, which is that within 4 Å whose 1s level the defect moves most, up or down. In, Ga and Zn count as bonded to O within 2.65, 2.35 and 2.5 Å, and to H within 2.45, 2.2 and 2.25, and H to O within 1.3.", "film's_making": "The film is modelled by 7 cubic, periodic and stoichiometric cells of 161 atoms, with no surface and no hydrogen of their own. A learned potential cooled each from a melt, at 10 K/ps from 1,900 to 700 K, at no pressure. 1 more of this film's cells was dropped for beginning to crystallise. r²SCAN relaxed the cells to zero pressure, though a cube keeps a shear stress of about 1 GPa, and aged them: it put a vacancy (neutral, and +2) or a proton at each O, or a hydride beside each metal atom, relaxed, undid that and relaxed again, and kept any form that was over 0.04 eV lower with no O–O or metal–metal bond. A wider search can still find lower ones. A sputtered or ALD film isn't made so, and its structure may differ.", "known_errors": "An initial-state shift can have the wrong sign beside a defect: in our first 450 or so defects, r²SCAN's hole added 0.4 to 1.0 eV at a hydroxyl, and took 0.3 to 1.0 eV from a metal with trapped electrons, 0.2 ± 0.1 from a hydride's metal and 0.1 ± 0.2 from an O beside a vacancy. Beside a charged defect that was alone, with no free carriers, the shifts would be roughly 0.2 eV higher for each positive charge and lower for each negative one, which can be 100% of them, and that isn't added. The few drawn atoms leave the zero of the shifts with a hole unsure by about 0.04 eV, or 8% of a shift of 0.5 eV. In five defects' cells, a cutoff of 600 eV or four k-points moved r²SCAN's shifts by at most 0.01 eV, or 2% of their mean size. Between gases, such shifts were within about 5% of those of PySCF with all electrons, though each metal had only two or three gases. No larger cell was tried, and no second code has repeated a film.", "lab_check": "Against hydroxyls' measured O 1s shifts in eight crystalline hydroxides and oxyhydroxides, r²SCAN's were 14% (0.16 eV) off on average, mostly too small, which passes our bar of 25%. LAK's and HSE06's were 12% off. In amorphous InGaZnO₄, ZnGa₂O₄ and ZnAl₂O₄, seven separations of O 1s from a metal's line, less the same in that metal's own oxide, were 92% (0.23 eV) off in r²SCAN, which misses that bar, though the sources themselves scatter by 0.1 to 0.3 eV. The shifts of metal–metal bonds in GaSe and InSe had the right sign and were 33% too small, but are too few for a test. No shift at a vacancy or a hydride was checked.", "series": "XPS shifts: oxygen vacancies in amorphous In–Ga–Zn oxide (In:Ga:Zn = 2:1:2)", "cell": {"name": "cell 3, site 116", "atoms_with_no_defect": "In28 Ga14 Zn28 O91", "side_Å": 12.62, "film's_density_g/cm³": 6.03}, "charge": "0", "metals_about_the_vacant_site_in_the_perfect_film": "In3Ga", "atoms_within_4_Å_of_the_defect_or_described_below,_by_their_numbers_in_this_cell,_xyz_in_Å": "the vacant site: 0.00 0.00 0.00; Ga 41: -0.94 0.14 -1.26; In 21: 0.96 1.66 0.00; In 25: 1.47 -1.90 0.25; O 120: 1.14 0.62 2.06; In 1: -0.88 -0.04 2.27; O 124: 0.02 -2.00 1.76; O 113: 2.24 1.14 -1.63; O 87: -2.80 0.57 -0.95; O 70: -1.40 -1.37 -2.33; O 84: 1.48 -2.04 -1.74; O 107: -0.47 1.27 -2.80; O 101: -0.55 3.02 -0.55; O 105: -2.18 1.57 1.59; O 73: -2.67 -1.12 1.74; Ga 36: -3.38 0.36 0.88; O 82: 3.31 -1.00 0.70; Zn 69: 3.64 -0.15 -0.99; O 79: 2.40 2.73 1.13; Zn 57: 2.93 -0.18 2.50; Zn 45: -1.32 -3.44 1.23; Zn 46: 1.31 1.20 -3.47; Zn 59: 1.17 2.49 2.88", "atoms": [{"line": "O 1s of atom 120", "is": "the most changed O within 4 Å", "neighbours_(and_how_many_O_each_metal_has)": "Zn at 2.01 Å (4 O), Zn at 2.03 Å (4 O), In at 2.14 Å (5 O), In at 2.31 Å (4 O)", "from_the_defect_Å": 2.43, "in_the_perfect_film": "Zn at 1.95 Å (4 O), Zn at 1.96 Å (4 O), In at 2.16 Å (6 O), In at 2.51 Å (5 O)", "moved_from_there_Å": 0.2, "initial-state_shift_in_r²SCAN_eV": 0.38, "of_which_the_change_from_the_perfect_film_eV": 0.58, "shift_with_the_hole_eV": {"r²SCAN": -0.04, "LAK": -0.06, "HSE06": -0.05}}, {"line": "Ga 2p of atom 41", "is": "a metal with a share of the trapped electrons", "neighbours": "O at 1.90, 1.94 and 1.97 Å; nearest metal In at 2.75 Å", "from_the_defect_Å": 1.58, "in_the_perfect_film": "O at 1.82, 1.86, 1.87 and 1.90 Å; nearest metal In at 2.96 Å", "moved_from_there_Å": 0.25, "s_electrons_gained_in_r²SCAN": 0.11, "initial-state_shift_in_r²SCAN_eV": 0.36, "of_which_the_change_from_the_perfect_film_eV": 0.11, "shift_with_the_hole_eV": {"r²SCAN": -0.32, "LAK": -0.31, "HSE06": -0.34}}, {"line": "In 3d of atom 21", "is": "a metal with a share of the trapped electrons", "neighbours": "O at 2.11, 2.12, 2.14 and 2.31 Å; nearest metal Ga at 2.75 Å", "from_the_defect_Å": 1.92, "in_the_perfect_film": "O at 2.07, 2.08, 2.13, 2.17 and 2.51 Å; nearest metal Zn at 2.99 Å", "moved_from_there_Å": 0.26, "s_electrons_gained_in_r²SCAN": 0.05, "initial-state_shift_in_r²SCAN_eV": 0.41, "of_which_the_change_from_the_perfect_film_eV": 0.14, "shift_with_the_hole_eV": {"r²SCAN": -0.05, "LAK": -0.06, "HSE06": -0.09}}], "other_atoms_within_4_Å": {"columns": "the atom (and its neighbours), its distance from the defect in Å, its initial-state shift in r²SCAN, and the change in that from the perfect film, in eV", "rows": ["In 25 (4 O, was 5 O) 2.42 0.44 0.36", "In 1 (5 O, was 6 O) 2.44 -0.03 0.36", "O 124 (In3Zn) 2.66 0.88 0.38", "O 113 (In2Zn2) 3.00 0.12 -0.04", "O 87 (Ga2Zn2) 3.02 0.36 -0.08", "O 70 (In2GaZn) 3.04 -0.07 -0.02", "O 84 (In3) 3.06 -0.24 0.23", "O 107 (In2GaZn) 3.11 0.23 -0.18", "O 101 (In3) 3.11 -0.33 -0.18", "O 105 (In2Ga) 3.12 -0.36 0.14", "O 73 (InGaZn) 3.37 -0.35 0.17", "Ga 36 (4 O) 3.51 -0.12 0.02", "O 82 (In2Zn2) 3.53 0.28 0.15", "Zn 69 (4 O) 3.77 -0.05 -0.01", "O 79 (In3Zn) 3.81 0.13 -0.02", "Zn 57 (4 O) 3.86 0.52 0.27", "Zn 45 (4 O) 3.88 0.42 0.08", "Zn 46 (4 O) 3.90 0.27 -0.07", "Zn 59 (4 O) 3.98 0.22 0.11"]}, "initial-state_shifts_in_r²SCAN_of_the_cell's_90_O": {"mean_change_from_the_perfect_film_of_the_12_within_4_Å_eV": 0.09, "greatest_eV": {"here": 0.88, "at_the_same_sites_in_the_perfect_film": 0.59}, "number_over_+0.8_eV": {"here": 1, "at_the_same_sites_in_the_perfect_film": 0}}, "mean_seconds_for_one_hole_on_16_vCPUs,_with_the_last_two_starting_from_r²SCAN's_orbitals": {"the start in PBEsol": 234, "r²SCAN": 513, "LAK": 521, "HSE06": 2555}, "run_times": ["r²SCAN ground state, with core levels and field gradients, in VASP, 2 runs (160 to 161 atoms): 564 to 809 s each on 16 vCPUs (AMD EPYC).", "single points with a core hole in r²SCAN, then LAK, then HSE06, in VASP, 3 runs (160 atoms): 2,990 to 4,736 s each on 16 vCPUs (Intel Xeon).", "LAK ground state, with core levels and field gradients, in VASP (160 atoms): 596 s on 16 vCPUs (AMD EPYC).", "HSE06 ground state, with core levels and field gradients, in VASP (160 atoms): 2,630 s on 16 vCPUs (Intel Xeon)."]}